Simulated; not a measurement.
{"formula": "Hf6NbIr5", "space_group": "Cmmm", "property": "plasma frequency and Fermi velocity", "method": {"name": "r²SCAN", "program": "The DFT code and BoltzTraP2 26.3.1", "known_error": "In our tests on 28 metals, its plasma frequencies missed the measured ones by 13% in the median and were mostly too high, most of all in the magnets Fe and FeSn, at 1.7 and 2.6 times the measured."}, "notes": ["BoltzTraP2 interpolated the bands from 1134 irreducible k-points. The sums over the Fermi surface are at 300 K, without spin–orbit coupling. The plasma frequency is Drude's, unscreened. All electrons are taken to have one mean free path λ, which isn't calculated. Correlations that make electrons heavier are left out."], "values": {"plasma_frequency_eV": 4.34, "rms_fermi_velocity_1e5_m_per_s": 5.17, "resistivity_times_mean_free_path_1e-16_ohm_m2": 14.0, "lowest_plasma_frequency_eV": 4.0, "highest_plasma_frequency_eV": 4.88, "resistivity_times_mean_free_path_along_best_axis_1e-16_ohm_m2": 11.5, "resistivity_times_mean_free_path_along_worst_axis_1e-16_ohm_m2": 16.1}, "structure": {"cell": {"a": 4.583, "b": 13.775, "c": 6.678}, "sites": [["Hf", "4k", 0, 0, 0.251], ["Hf", "8n", 0, 0.3328, 0.2498], ["Nb", "2b", 0.5, 0, 0], ["Ir", "2c", 0.5, 0, 0.5], ["Ir", "4i", 0, 0.1689, 0], ["Ir", "4j", 0, 0.1678, 0.5]], "relaxed_in": "r²SCAN", "starting_structure": "a calculated one from the Alexandria database"}, "ground_state": {"method": "r²SCAN", "program": "dft", "energy_above_hull_meV_per_atom": 43, "magnetic_order": "none"}, "notes_on_the_results": {"notes": ["The plasma frequency is 4.88 eV along c, 4.08 along a and 4.00 along b, with a root mean square of 4.34. On their own k-mesh, these sums have 0.47 states per eV and atom at the Fermi level.", "The resistivity times λ is 11.5 × 10⁻¹⁶ Ω m² along c, 15.2 along a and 16.1 along b, with a harmonic mean of 14.0."]}, "run_times": {"this_property": ["r²SCAN single point with band energies, 7 runs (12 atoms, 192 k-points): from 21 s (bands at 72 k-points) to 89 s (bands at 1,134 k-points) on 16 vCPUs (Intel Xeon), summing to 6.3 min.", "BoltzTraP2, band interpolation and Boltzmann transport, 4 runs (12 atoms, 7 bands): from 3 s (72 irreducible k-points) to 6 s (1,134 irreducible k-points) on 4 vCPUs (AMD EPYC), summing to 17 s.", "Together these used 1.7 vCPU-hours."]}}